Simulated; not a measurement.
{"step": "RhCl(CO)* → RhCl* + CO*", "face": "RhAl(110)", "about": "Part of a network of reactions for the thermal atomic layer deposition of RhAl on itself. The slab was cut from the crystal at rev-vdW-DF2's lattice (a = 2.990 Å), and is 6.4 Å thick, with its lowest 50% of atoms held and Al and Rh outermost. In rev-vdW-DF2 it had the lowest surface energy of 8 endings of 5 low-index faces that aren't polar, each in its smallest cell, at chemical potentials midway between those of the film's equilibria with its two neighbouring solids. In rev-vdW-DF2's tests of this slab with Cl, CO and an adatom, a finer k-mesh than the energies' moved an energy of adsorption by up to 0.04 eV (2.3%), a wider cell (where the site was the same) by 0.009 eV (0.5%), and more held layers by 0.06 eV (3.7%), where the percentages are of those energies' mean size.", "method": "Plane-wave PAW DFT in our DFT code. rev-vdW-DF2 made the structures and vibrations, from starts that learned potentials proposed, and r²SCAN+rVV10, optB88-vdW and RPBE are single points on those structures. optB88-vdW is close kin to rev-vdW-DF2, so their agreement shows little, and RPBE has no dispersion, so it binds large fragments too weakly. A star marks what is adsorbed. Each fragment is alone in its cell on a clean face, where a film that grows is crowded and rough. Energies are electronic, with no zero-point energy unless they say so. The slab is Al32Rh32, with its lowest 32 atoms held, in a cell of 1.01 nm² by 22.5 Å, with a dipole correction. Its k-mesh is 2×2 shifted for structures and 3×3 for energies, which are extrapolated from a Gaussian smearing of 0.2 eV. Each energy had a search for lower electronic states. rev-vdW-DF2's also tested for a magnet, and the other methods have spin only where it found one. Wavenumbers are with the slab held still, so by the reduced mass the stretch of a bond to one of its atoms is too low, by up to about half where that atom is much the lighter. Reactants and products are each at their lowest found, and apart, from runs that aren't among those timed here. Atoms count as bonded within 1.22 times the sum of their covalent radii plus 0.1 Å, and hollows of different stacking aren't told apart.", "search": "The learned potential PET-MAD began 18 scans and 40 guesses with the bonds half made, and refined the lowest, which it also tried at 24 other places. Another learned potential climbed from 32 copies of the lowest tops. DFT tried 2 of the lowest paths, and a lower one may exist. Moves between sites and conformers are taken to be faster than the step. One calculator jumped between all these structures, which is the likely cause of any warning on its trajectory's energy.", "known_errors": ["Against 15 barriers of small molecules on Ru, Rh, Ir and NiAl, derived from measurements (three are those of functionals that match molecular beams, one of them RPBE), the mean absolute error was 0.41 eV (46% of the mean size) in rev-vdW-DF2, 0.50 (55%) in r²SCAN+rVV10, 0.35 (39%) in optB88-vdW and 0.16 (18%) in RPBE. On average rev-vdW-DF2 put the 7 from the gas 0.56 eV (77%) too low, the 5 splittings on the surface 0.29 eV (31%) too low and the 3 recombinations 0.28 eV (22%) too high. In rev-vdW-DF2, 29 differences between them of over 0.2 eV (0.87 on average) were 58% off, and 86% had the right sign. So rev-vdW-DF2 missed our pass mark (0.2 eV and 25%, with differences under 50% off and 85% right in sign). RPBE met it. Trends between faces are barely tested. No measured case had a halogen, a precursor or a large ligand, or was on Mo or a silicide.", "In all 26 whole reactions that were checked against tabulated enthalpies (of metal halides, carbonyls and RuO₄), all four methods put the way from the gaseous precursor to the film too far uphill, by a mean 1.6 to 1.9 eV a molecule (47% to 57% of the mean size). Their spread doesn't show this error, and how it's shared among the steps is unknown.", "A random 162 steps were searched again on PET-MAD alone, about three times as hard and from another seed. In rev-vdW-DF2 its top was over 0.1 eV lower (about 14% of a typical barrier) in 24, and that much higher in 11. Only 10 of the lower ones were converged saddles that lead to the products, and those were at most 0.5 eV lower.", "As a test of the program alone, VASP made r²SCAN+rVV10 single points on the same structures for 1099 steps of smaller fragments without spin. Its barriers differed from our DFT code's by a mean 0.004 eV (0.6% of their mean size), and by at most 0.03."], "outcome": "The top is a saddle that was converged on DFT's forces, with a negative curvature along its mode. DFT relaxations from its two sides gave the structures before and after it. Those could stop at 0.05 eV/Å, so either may be a shelf and no true minimum.", "top_above_the_reactants_eV": {"rev-vdW-DF2": 0.88, "r²SCAN+rVV10": 0.84, "optB88-vdW": 0.89, "RPBE": 0.93, "range": "0.09 eV, 10% of their mean size (0.05 eV without RPBE)"}, "reaction_energy_eV": {"rev-vdW-DF2": 0.57, "r²SCAN+rVV10": 0.54, "optB88-vdW": 0.56, "RPBE": 0.47, "range": "0.10 eV, 19% of their mean size (0.03 eV without RPBE)", "signs": "agree"}, "rates": {"about": "By transition-state theory, at kT/h over the highest in free energy of the top and the two sides, with no tunnelling, diffusion or count of equivalent paths. Where two fragments meet, a constant is per site, and is to be multiplied by both coverages. The adsorbate's atoms vibrate harmonically on a rigid slab, with imaginary modes and those under 50 cm⁻¹ raised to that, which understates the entropy of what is loosely bound.", "°C": [200, 300, 400], "forward": {"rev-vdW-DF2_zero_point_change_to_the_top_eV": -0.03, "rev-vdW-DF2_prefactor_over_the_top_at_300_°C_per_s": "6.8e+12", "log10_rate_constant_per_s": {"rev-vdW-DF2": [3.8, 5.4, 6.5], "r²SCAN+rVV10": [4.2, 5.7, 6.8], "optB88-vdW": [3.6, 5.3, 6.4], "RPBE": [3.2, 5.0, 6.2], "range": [1.0, 0.7, 0.6], "range_without_RPBE": [0.6, 0.4, 0.4]}}, "backward": {"rev-vdW-DF2_zero_point_change_to_the_top_eV": -0.03, "rev-vdW-DF2_prefactor_over_the_top_at_300_°C_per_s": "2.3e+12", "log10_rate_constant_per_s": {"rev-vdW-DF2": [9.3, 9.9, 10.3], "r²SCAN+rVV10": [9.5, 10.0, 10.4], "optB88-vdW": [9.1, 9.7, 10.1], "RPBE": [7.8, 8.6, 9.2], "range": [1.7, 1.4, 1.2], "range_without_RPBE": [0.4, 0.3, 0.3]}}}, "in_rev-vdW-DF2": {"apart": {"RhCl(CO)*": "Rh to 2 Al and 2 Rh; C to 1 Rh; Cl to 1 Rh", "RhCl*": "Rh to 2 Al and 2 Rh; Cl to 1 Rh", "CO*": "C to 1 Rh"}, "along_the_path": {"before": {"eV_against_the_top_on_the_structures_mesh": -0.94, "parting_Rh1–C2_Å": 1.94, "bonded": "Rh to 2 Al and 2 Rh; C to 1 Rh; Cl to 1 Rh"}, "top": {"eV_against_the_top_on_the_structures_mesh": 0.0, "parting_Rh1–C2_Å": 2.59, "bonded": "Rh to 2 Al and 2 Rh; C to 1 Rh; Cl to 1 Rh"}, "after": {"eV_against_the_top_on_the_structures_mesh": -0.22, "parting_Rh1–C2_Å": 3.79, "bonded": "Rh to 2 Al and 2 Rh; C to 1 Rh; Cl to 1 Rh"}}, "at_the_top": {"bonds_to_the_slab_Å": {"Rh1–Al(s)": [2.3, 2.38], "Rh1–Rh(s)": [2.76, 2.81], "C2–Rh(s)": [1.92], "Cl4–Rh(s)": [2.5]}, "own_bonds_Å": {"C2–O3": 1.18, "Rh1–Cl4": 2.4}, "bader_charge_e": -1.48, "bader_charges_e": {"Rh1": -0.7, "C2": 0.79, "O3": -1.11, "Cl4": -0.46}, "work_function_eV": {"clean": 5.05, "with_it": 5.32}, "d_band_centre_of_the_bonded_atoms_when_clean_eV": -1.61, "largest_move_of_a_slab_atom_Å": 0.22, "wavenumbers_cm-1": "155i 52 79 81 126 149 169 190 246 340 368 1817", "structure_Å": "Rh1 0.00 0.00 1.63; C2 2.54 0.50 1.68; O3 2.26 0.29 2.81; Cl4 -1.88 1.27 2.42; Al(s) -0.97 -1.45 0.01; Al(s) 0.75 1.19 -0.19; Rh(s) -1.88 1.10 -0.08; Rh(s) 1.66 -1.40 -0.16; Rh(s) 3.33 0.97 -0.01"}}, "run_times": ["a search for a fragment's poses with the learned potential PET-MAD (68 atoms): 275 s on 16 vCPUs (AMD EPYC).", "a search for a step's saddles with the learned potential PET-MAD (68 atoms): 315 s on 16 vCPUs (AMD EPYC).", "rev-vdW-DF2 search for a saddle and its ends in our DFT code, with the learned potential PET-MAD choosing the steps (68 atoms): 1,220 s on 16 vCPUs (Intel Xeon).", "rev-vdW-DF2 relaxation of a slab in our DFT code (64 atoms): 21 s on 16 vCPUs (AMD EPYC).", "rev-vdW-DF2 single point on a slab in our DFT code, with a search for lower electronic states, 3 runs (64 to 68 atoms): 12 to 224 s each on 16 vCPUs (AMD EPYC, Intel Xeon).", "r²SCAN+rVV10 single point on a slab in our DFT code, with a search for lower electronic states, 2 runs (64 to 68 atoms): 55 to 118 s each on 16 vCPUs (AMD EPYC).", "optB88-vdW single point on a slab in our DFT code, with a search for lower electronic states, 2 runs (64 to 68 atoms): 19 to 33 s each on 16 vCPUs (AMD EPYC).", "RPBE single point on a slab in our DFT code, with a search for lower electronic states, 2 runs (64 to 68 atoms): 16 to 32 s each on 16 vCPUs (AMD EPYC).", "searches for saddles and their ends with a learned potential, and not DFT (68 atoms): 21 s on one shared H100.", "rev-vdW-DF2 force constants of an adsorbate by finite differences in our DFT code (68 atoms): 453 s on 16 vCPUs (Intel Xeon)."]}